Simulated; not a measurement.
{"formula": "Sn4SiS6", "space_group": "Cc", "property": "Bader charges", "method": {"name": "r²SCAN+rVV10, with Bader's analysis of the density", "program": "our DFT code", "known_error": "In our tests on over 100 crystals, our DFT code's and VASP's mean charges of an element differed by 0.01 e in the median, and by about 0.3 e at most, in perchlorates, where our DFT code's match a calculation with all the electrons."}, "notes": ["Sites are numbered by element in the order of the structure's list, and are given only where an element's atoms differ by 0.05 e or more.", "A Bader charge is not an oxidation state: in a salt it's usually smaller, and in an alloy it also counts how the atoms share the space.", "Our own script averages the atoms' charges, and gives any maximum of the density on a bond between two like atoms of a non-metal or metalloid to those atoms.", "The values leave out spin–orbit coupling.", "The remaining notes are on the crystal's structure and ground state.", "The gap in r²SCAN+rVV10 is typically 20 to 30% too narrow, by our tests."], "structure": {"cell": {"a": 16.271, "b": 6.845, "c": 13.468, "beta": 126.44}, "sites": [["Sn", "4a", 0, 0.0415, 0], ["Sn", "4a", 0.0293, 0.3995, 0.2979], ["Sn", "4a", 0.1812, 0.1904, 0.805], ["Sn", "4a", 0.3225, 0.3161, 0.1938], ["Si", "4a", 0.2707, 0.2071, 0.5916], ["S", "4a", 0.0298, 0.2198, 0.8472], ["S", "4a", 0.1155, 0.2639, 0.5243], ["S", "4a", 0.1439, 0.1491, 0.2154], ["S", "4a", 0.3116, 0.4455, 0.5319], ["S", "4a", 0.3057, 0.0549, 0.0352], ["S", "4a", 0.3605, 0.1771, 0.7861]], "relaxed_in": "r²SCAN+rVV10", "starting_structure": "a calculated one from the Alexandria database"}, "values": {"mean_charges_e": {"Sn": 1.05, "Si": 2.68, "S": -1.15}, "charges_of_unlike_sites_e": {"Sn1": 1.02, "Sn2": 1.08, "Sn3": 1.05, "Sn4": 1.06, "S1": -1.02, "S2": -1.2, "S3": -0.98, "S4": -1.24, "S5": -1.2, "S6": -1.24}, "mean_basin_volumes_Å3": {"Sn": 26.8, "Si": 5.6, "S": 30.8}}, "ground_state": {"method": "r²SCAN+rVV10", "program": "our DFT code", "energy_above_hull_meV_per_atom": 105, "magnetic_order": "none"}, "run_times": {"this_property": ["Our DFT code, r²SCAN+rVV10 single point with Bader charges (22 atoms, 72 k-points): 35 s on 16 vCPUs (AMD EPYC)."]}}